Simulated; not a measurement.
{"formula": "Cd[B(OH)4]2·2H2O", "space_group": "P2/c", "property": "orbital make-up of the electronic states", "method": {"name": "r²SCAN+rVV10, with Löwdin's projections of the states", "program": "our DFT code", "known_error": "In our tests on 61 crystals, our DFT code and VASP agreed within 0.05 eV on a centre and 1 point on a share nine times in ten, but another choice of orbitals often changes a share by 10 to 60% of itself, and typically moves a centre by 0.1 eV, or by 0.3 for an early metal's d and 0.7 for a metal's p."}, "notes": ["Our DFT code projects the states on free atoms' orbitals, made orthogonal by Löwdin's method, and our own script averages over energy, so counts and shares are approximate.", "A shell's centre is the mean energy of the middle 80% of its filled states, over all its element's atoms, and its marks are the means around their 10% and 90% points. Its count includes its share of the bonds, so a formally empty shell has one too.", "What a shell has below the lowest energy that is counted, as in the 2s bands of N, O and F, is left out, so its count can be short.", "In our tests against measurement (in arXiv:1505.05245 and arXiv:2007.11150), r²SCAN put the d states of Zn and Cd 1.6 to 3.2 eV too high.", "Energies are from the valence-band top, and states are counted down to −12 eV, or −17 for Cd 4d. A shell may have gaps between its marks, so its centre is a mean and needn't be a level. Weight in a distant band can pull a mark far out, and the centre too.", "The shares of the highest filled and the lowest empty state are means over any states that are degenerate with them. Those within 0.3 eV can differ, since a flatter band nearby can outweigh that state.", "The remaining notes are on the crystal's structure and ground state.", "The gap in r²SCAN+rVV10 is typically 20 to 30% too narrow, by our tests."], "caution": "Some of these results are doubtful; see the notes after them.", "values": {"filled_shells": {"Cd 4d": {"electrons_per_atom": 10.0, "centre_eV": -5.42, "lower_mark_eV": -6.3, "upper_mark_eV": -3.7}, "H 1s": {"electrons_per_atom": 0.4, "centre_eV": -6.13, "lower_mark_eV": -7.7, "upper_mark_eV": -3.1}, "B 2p": {"electrons_per_atom": 1.1, "centre_eV": -5.22, "lower_mark_eV": -7.1, "upper_mark_eV": -2.4}, "O 2p": {"electrons_per_atom": 5.0, "centre_eV": -2.96, "lower_mark_eV": -7.1, "upper_mark_eV": -0.3}}, "shares_within_0.3_eV_of_the_valence_band_top_percent": {"O 2p": 95, "Cd 4d": 3, "the rest": 2}, "shares_within_0.3_eV_of_the_conduction_band_bottom_percent": {"H 1s": 26, "O 2p": 7, "B 2p": 1, "the rest": 67}, "shares_of_the_highest_filled_state_percent": {"O 2p": 96, "Cd 4d": 2, "the rest": 1}, "shares_of_the_lowest_empty_state_percent": {"H 1s": 28, "O 2p": 5, "the rest": 67}}, "structure": {"cell": {"a": 7.73, "b": 6.457, "c": 7.932, "beta": 106.07}, "sites": [["Cd", "2e", 0, 0.0291, 0.25], ["H", "4g", 0.0932, 0.3391, 0.0087], ["H", "4g", 0.2145, 0.4774, 0.2476], ["H", "4g", 0.3448, 0.1598, 0.8085], ["H", "4g", 0.344, 0.2244, 0.4103], ["H", "4g", 0.3775, 0.3295, 0.0811], ["H", "4g", 0.382, 0.0893, 0.1008], ["B", "4g", 0.1825, 0.2726, 0.573], ["O", "4g", 0.0109, 0.2261, 0.9551], ["O", "4g", 0.2157, 0.2532, 0.3994], ["O", "4g", 0.2342, 0.4821, 0.6359], ["O", "4g", 0.2777, 0.1095, 0.6924], ["O", "4g", 0.4293, 0.2041, 0.0443]], "relaxed_in": "r²SCAN+rVV10", "starting_structure": "a guess, made by putting other elements into another crystal's structure, and relaxing or resizing it with learned potentials"}, "ground_state": {"method": "r²SCAN+rVV10", "program": "our DFT code", "energy_above_hull_meV_per_atom": 0, "magnetic_order": "none"}, "notes_on_the_results": {"notes": ["The rest of the states lies in shells that aren't named, such as most elements' outer s, or in no orbital, as between the atoms. At the conduction-band bottom it is so large that the named shells are a poor description. Most metals' empty p shells aren't projected on, so their neighbours' counts and shares take in part of that weight."]}, "run_times": {"this_property": ["Our DFT code, r²SCAN+rVV10 single point with density of states (50 atoms, 4×4×4 k-mesh, 576-point k-mesh for the density of states): 1.8 min on 16 vCPUs (Intel Xeon)."]}}